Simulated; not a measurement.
{"material": "amorphous ScTaO₄ on GaN", "family": "amorphous insulators on GaN and silicon carbide", "design": {"channel": "GaN", "host": "Sc", "guest": "Ta", "share": 0.5, "nitrogen": 0}, "what": "one periodic stack of amorphous ScTaO₄ and GaN(0001), with two interfaces", "formula": "Ga120Sc18Ta18H18N120O81", "method": "Quenched from the melt with the learned potential PET-MAD, and partly relaxed in r²SCAN with the channel's inner planes held. The barriers use this stack's line-up, HSE06 edges for the channel, and dielectric-dependent PBE0 edges for the vibrating glass. The channel is two mirrored halves, whose backs are capped with hydrogen and face each other across a gap.", "check_against_measurements": {"summary": "Barriers for holes were compared with 18 photoemission values from three groups, mostly of simple oxides on GaN. A change of insulator within one group's values was 0.63 eV off, against 1.03 eV for predicting no change, but among the metal oxides alone it was hardly better than predicting no change. Barriers for electrons failed the same check (1.6 eV off, no better than no change), and oxynitrides, the interface's own dipole and the other properties are unchecked.", "properties": {"barrier for holes": {"bar": "missed, with an error in a change of 0.63 eV, where 0.5 was allowed and predicting no change gives 1.03", "least_change_taken_as_resolved": "0.65 eV"}}, "failed": {"barrier for electrons": "an error in a change of 1.63 eV, against a bar of 0.50 and 1.60 for predicting no change"}}, "known_limit": "Against 12 measured cases on GaN and SiC, ten of this method's conduction edges were within about 0.8 eV, as often high as low. MgO's was about 3 eV too low, and that of an oxide of Al and Ti 1.5 eV too high. So a change in the barrier for electrons between insulators was no better than predicting none.", "caveats": ["By our own rule, a cell is partly crystallised if its cations' strongest Bragg peak is over half a perfect crystal's. Glassy ones have 0.15 to 0.4 of it, and some lie between.", "The hybrid's gaps of these glasses can miss those of real films by about 2 eV either way. Silica's is 9.9 eV against a measured 8.9 (Afanas'ev and Stesmans, 2000), and MgO's barriers on GaN are 2.3 eV for holes and 0.1 for electrons, against a measured 1.2 and 2.8 (Supardan and colleagues, 2019)."], "against_photoemission": "This very pair wasn't compared. In the check's Ta₂O₅ on GaN, the insulator's conduction edge over the channel's valence edge is 0.78 eV above one group's measured value, and the barrier for holes is 0.44 eV above one group's measured value. This design may miss by another amount.", "quench_ps": 13.8, "partly_crystallised": false, "strongest_bragg_peak_of_the_cations": 0.266, "barriers_ev": {"electrons": 1.776, "holes": 0.818}, "r2scan_gap_at_one_k_point_ev": 2.399, "largest_force_left_ev_angstrom": 0.08, "structure_from_learned_potential": {"lattice_angstrom": [[9.567, 5.524, 0.0], [-9.567, 5.524, 0.0], [0.0, 0.0, 47.874]], "sites_fractional": [["Ga", 0.9987, 0.5003, 0.5847], ["Ga", 0.164, 0.8334, 0.5846], ["Ga", 0.9994, 0.9996, 0.5849], ["Ga", 0.1654, 0.3374, 0.585], ["Ga", 0.3341, 0.667, 0.5848], ["Ga", 0.3299, 0.1698, 0.5871], ["Ga", 0.5015, 0.5003, 0.5846], ["Ga", 0.6668, 0.8339, 0.5873], ["Ga", 0.5038, 0.008, 0.5858], ["Ga", 0.6676, 0.3342, 0.5872], ["Ga", 0.8329, 0.6659, 0.5861], ["Ga", 0.8327, 0.1704, 0.586], ["N", 0.1678, 0.6684, 0.5727], ["N", 0.3326, 0.0027, 0.5733], ["N", 0.1646, 0.1681, 0.5727], ["N", 0.3344, 0.5009, 0.5717], ["N", 0.5018, 0.8384, 0.5734], ["N", 0.4994, 0.3315, 0.5733], ["N", 0.6693, 0.67, 0.5726], ["N", 0.8316, 0.0012, 0.5734], ["N", 0.6685, 0.1707, 0.5721], ["N", 0.8313, 0.5006, 0.5725], ["N", 0.9976, 0.8322, 0.5719], ["N", 0.9981, 0.3334, 0.5715], ["Ga", 0.1669, 0.6668, 0.5316], ["Ga", 0.3336, 0.0008, 0.5321], ["Ga", 0.1667, 0.1669, 0.5318], ["Ga", 0.3334, 0.4998, 0.5313], ["Ga", 0.5009, 0.8345, 0.5322], ["Ga", 0.5001, 0.3326, 0.5322], ["Ga", 0.6676, 0.6677, 0.5319], ["Ga", 0.8326, 0.0001, 0.5322], ["Ga", 0.6673, 0.1676, 0.5317], ["Ga", 0.8326, 0.4998, 0.5319], ["Ga", 0.9992, 0.8328, 0.5314], ["Ga", 0.9995, 0.3328, 0.5314], ["N", 0.0, 0.5, 0.5185], ["N", 0.1667, 0.8333, 0.5185], ["N", 0.0, 0.0, 0.5185], ["N", 0.1667, 0.3333, 0.5185], ["N", 0.3333, 0.6667, 0.5185], ["N", 0.3333, 0.1667, 0.5185], ["N", 0.5, 0.5, 0.5185], ["N", 0.6667, 0.8333, 0.5185], ["N", 0.5, 0.0, 0.5185], ["N", 0.6667, 0.3333, 0.5185], ["N", 0.8333, 0.6667, 0.5185], ["N", 0.8333, 0.1667, 0.5185], ["Ga", 0.0, 0.5, 0.4776], ["Ga", 0.1667, 0.8333, 0.4776], ["Ga", 0.0, 0.0, 0.4776], ["Ga", 0.1667, 0.3333, 0.4776], ["Ga", 0.3333, 0.6667, 0.4776], ["Ga", 0.3333, 0.1667, 0.4776], ["Ga", 0.5, 0.5, 0.4776], ["Ga", 0.6667, 0.8333, 0.4776], ["Ga", 0.5, 0.0, 0.4776], ["Ga", 0.6667, 0.3333, 0.4776], ["Ga", 0.8333, 0.6667, 0.4776], ["Ga", 0.8333, 0.1667, 0.4776], ["N", 0.1667, 0.6667, 0.4642], ["N", 0.3333, 1.0, 0.4642], ["N", 0.1667, 0.1667, 0.4642], ["N", 0.3333, 0.5, 0.4642], ["N", 0.5, 0.8333, 0.4642], ["N", 0.5, 0.3333, 0.4642], ["N", 0.6667, 0.6667, 0.4642], ["N", 0.8333, 1.0, 0.4642], ["N", 0.6667, 0.1667, 0.4642], ["N", 0.8333, 0.5, 0.4642], ["N", 0.0, 0.8333, 0.4642], ["N", 1.0, 0.3333, 0.4642], ["Ga", 0.1667, 0.6667, 0.4233], ["Ga", 0.3333, 1.0, 0.4233], ["Ga", 0.1667, 0.1667, 0.4233], ["Ga", 0.3333, 0.5, 0.4233], ["Ga", 0.5, 0.8333, 0.4233], ["Ga", 0.5, 0.3333, 0.4233], ["Ga", 0.6667, 0.6667, 0.4233], ["Ga", 0.8333, 1.0, 0.4233], ["Ga", 0.6667, 0.1667, 0.4233], ["Ga", 0.8333, 0.5, 0.4233], ["Ga", 0.0, 0.8333, 0.4233], ["Ga", 1.0, 0.3333, 0.4233], ["N", 0.0, 0.5, 0.4099], ["N", 0.1667, 0.8333, 0.4099], ["N", 0.0, 0.0, 0.4099], ["N", 0.1667, 0.3333, 0.4099], ["N", 0.3333, 0.6667, 0.4099], ["N", 0.3333, 0.1667, 0.4099], ["N", 0.5, 0.5, 0.4099], ["N", 0.6667, 0.8333, 0.4099], ["N", 0.5, 0.0, 0.4099], ["N", 0.6667, 0.3333, 0.4099], ["N", 0.8333, 0.6667, 0.4099], ["N", 0.8333, 0.1667, 0.4099], ["Ga", 0.0, 0.5, 0.3691], ["Ga", 0.1667, 0.8333, 0.3691], ["Ga", 0.0, 0.0, 0.3691], ["Ga", 0.1667, 0.3333, 0.3691], ["Ga", 0.3333, 0.6667, 0.3691], ["Ga", 0.3333, 0.1667, 0.3691], ["Ga", 0.5, 0.5, 0.3691], ["Ga", 0.6667, 0.8333, 0.3691], ["Ga", 0.5, 0.0, 0.3691], ["Ga", 0.6667, 0.3333, 0.3691], ["Ga", 0.8333, 0.6667, 0.3691], ["Ga", 0.8333, 0.1667, 0.3691], ["N", 0.1667, 0.6667, 0.3557], ["N", 0.3333, 1.0, 0.3557], ["N", 0.1667, 0.1667, 0.3557], ["N", 0.3333, 0.5, 0.3557], ["N", 0.5, 0.8333, 0.3557], ["N", 0.5, 0.3333, 0.3557], ["N", 0.6667, 0.6667, 0.3557], ["N", 0.8333, 1.0, 0.3557], ["N", 0.6667, 0.1667, 0.3557], ["N", 0.8333, 0.5, 0.3557], ["N", 0.0, 0.8333, 0.3557], ["N", 1.0, 0.3333, 0.3557], ["H", 0.3333, 1.0, 0.3344], ["H", 0.1667, 0.1667, 0.3344], ["H", 0.3333, 0.5, 0.3344], ["H", 0.5, 0.8333, 0.3344], ["H", 0.6667, 0.6667, 0.3344], ["H", 0.6667, 0.1667, 0.3344], ["H", 0.8333, 0.5, 0.3344], ["H", 0.0, 0.8333, 0.3344], ["H", 1.0, 0.3333, 0.3344], ["Ga", 0.0059, 0.5045, 0.9996], ["Ga", 0.1685, 0.8373, 0.0006], ["Ga", 0.9999, 0.0032, 0.0011], ["Ga", 0.1692, 0.3392, 0.0019], ["Ga", 0.3366, 0.6705, 0.9999], ["Ga", 0.3328, 0.165, 0.9997], ["Ga", 0.5073, 0.5081, 0.9992], ["Ga", 0.6684, 0.838, 0.9999], ["Ga", 0.4995, 0.9985, 0.0005], ["Ga", 0.6694, 0.3364, 0.0063], ["Ga", 0.8347, 0.6731, 0.9989], ["Ga", 0.8431, 0.1769, 0.9987], ["N", 0.1697, 0.671, 0.0134], ["N", 0.3359, 0.0025, 0.0141], ["N", 0.169, 0.1707, 0.0135], ["N", 0.3392, 0.5041, 0.0137], ["N", 0.5022, 0.8346, 0.0143], ["N", 0.5005, 0.3352, 0.0123], ["N", 0.67, 0.672, 0.0139], ["N", 0.8348, 0.0067, 0.0131], ["N", 0.6706, 0.1691, 0.0125], ["N", 0.8367, 0.5051, 0.0126], ["N", 0.0004, 0.8361, 0.0137], ["N", 0.0028, 0.3392, 0.0147], ["Ga", 0.1677, 0.6674, 0.0541], ["Ga", 0.3335, 0.9999, 0.0544], ["Ga", 0.1668, 0.1671, 0.0543], ["Ga", 0.3345, 0.5012, 0.0542], ["Ga", 0.5002, 0.8327, 0.0544], ["Ga", 0.4981, 0.3337, 0.0545], ["Ga", 0.6672, 0.6677, 0.0541], ["Ga", 0.8333, 0.0007, 0.054], ["Ga", 0.6674, 0.1651, 0.0545], ["Ga", 0.8359, 0.5028, 0.0545], ["Ga", 1.0, 0.8335, 0.0542], ["Ga", 0.0001, 0.3339, 0.0546], ["N", 0.0, 0.5, 0.0676], ["N", 0.1667, 0.8333, 0.0676], ["N", 0.0, 0.0, 0.0676], ["N", 0.1667, 0.3333, 0.0676], ["N", 0.3333, 0.6667, 0.0676], ["N", 0.3333, 0.1667, 0.0676], ["N", 0.5, 0.5, 0.0676], ["N", 0.6667, 0.8333, 0.0676], ["N", 0.5, 0.0, 0.0676], ["N", 0.6667, 0.3333, 0.0676], ["N", 0.8333, 0.6667, 0.0676], ["N", 0.8333, 0.1667, 0.0676], ["Ga", 0.0, 0.5, 0.1085], ["Ga", 0.1667, 0.8333, 0.1085], ["Ga", 0.0, 0.0, 0.1085], ["Ga", 0.1667, 0.3333, 0.1085], ["Ga", 0.3333, 0.6667, 0.1085], ["Ga", 0.3333, 0.1667, 0.1085], ["Ga", 0.5, 0.5, 0.1085], ["Ga", 0.6667, 0.8333, 0.1085], ["Ga", 0.5, 0.0, 0.1085], ["Ga", 0.6667, 0.3333, 0.1085], ["Ga", 0.8333, 0.6667, 0.1085], ["Ga", 0.8333, 0.1667, 0.1085], ["N", 0.1667, 0.6667, 0.1219], ["N", 0.3333, 1.0, 0.1219], ["N", 0.1667, 0.1667, 0.1219], ["N", 0.3333, 0.5, 0.1219], ["N", 0.5, 0.8333, 0.1219], ["N", 0.5, 0.3333, 0.1219], ["N", 0.6667, 0.6667, 0.1219], ["N", 0.8333, 1.0, 0.1219], ["N", 0.6667, 0.1667, 0.1219], ["N", 0.8333, 0.5, 0.1219], ["N", 0.0, 0.8333, 0.1219], ["N", 1.0, 0.3333, 0.1219], ["Ga", 0.1667, 0.6667, 0.1627], ["Ga", 0.3333, 1.0, 0.1627], ["Ga", 0.1667, 0.1667, 0.1627], ["Ga", 0.3333, 0.5, 0.1627], ["Ga", 0.5, 0.8333, 0.1627], ["Ga", 0.5, 0.3333, 0.1627], ["Ga", 0.6667, 0.6667, 0.1627], ["Ga", 0.8333, 1.0, 0.1627], ["Ga", 0.6667, 0.1667, 0.1627], ["Ga", 0.8333, 0.5, 0.1627], ["Ga", 0.0, 0.8333, 0.1627], ["Ga", 1.0, 0.3333, 0.1627], ["N", 0.0, 0.5, 0.1761], ["N", 0.1667, 0.8333, 0.1761], ["N", 0.0, 0.0, 0.1761], ["N", 0.1667, 0.3333, 0.1761], ["N", 0.3333, 0.6667, 0.1761], ["N", 0.3333, 0.1667, 0.1761], ["N", 0.5, 0.5, 0.1761], ["N", 0.6667, 0.8333, 0.1761], ["N", 0.5, 0.0, 0.1761], ["N", 0.6667, 0.3333, 0.1761], ["N", 0.8333, 0.6667, 0.1761], ["N", 0.8333, 0.1667, 0.1761], ["Ga", 0.0, 0.5, 0.217], ["Ga", 0.1667, 0.8333, 0.217], ["Ga", 0.0, 0.0, 0.217], ["Ga", 0.1667, 0.3333, 0.217], ["Ga", 0.3333, 0.6667, 0.217], ["Ga", 0.3333, 0.1667, 0.217], ["Ga", 0.5, 0.5, 0.217], ["Ga", 0.6667, 0.8333, 0.217], ["Ga", 0.5, 0.0, 0.217], ["Ga", 0.6667, 0.3333, 0.217], ["Ga", 0.8333, 0.6667, 0.217], ["Ga", 0.8333, 0.1667, 0.217], ["N", 0.1667, 0.6667, 0.2304], ["N", 0.3333, 1.0, 0.2304], ["N", 0.1667, 0.1667, 0.2304], ["N", 0.3333, 0.5, 0.2304], ["N", 0.5, 0.8333, 0.2304], ["N", 0.5, 0.3333, 0.2304], ["N", 0.6667, 0.6667, 0.2304], ["N", 0.8333, 1.0, 0.2304], ["N", 0.6667, 0.1667, 0.2304], ["N", 0.8333, 0.5, 0.2304], ["N", 0.0, 0.8333, 0.2304], ["N", 1.0, 0.3333, 0.2304], ["H", 0.3333, 1.0, 0.2517], ["H", 0.1667, 0.1667, 0.2517], ["H", 0.3333, 0.5, 0.2517], ["H", 0.5, 0.8333, 0.2517], ["H", 0.6667, 0.6667, 0.2517], ["H", 0.6667, 0.1667, 0.2517], ["H", 0.8333, 0.5, 0.2517], ["H", 0.0, 0.8333, 0.2517], ["H", 1.0, 0.3333, 0.2517], ["O", 0.2724, 0.7657, 0.6984], ["O", 0.2925, 0.4915, 0.8287], ["Sc", 0.3217, 0.0079, 0.6436], ["O", 0.0009, 0.0075, 0.962], ["Ta", 0.6985, 0.6954, 0.9344], ["O", 0.2563, 0.96, 0.728], ["O", 0.0205, 0.5356, 0.8229], ["Sc", 0.2847, 0.4303, 0.7566], ["O", 0.5109, 0.0526, 0.6238], ["O", 0.729, 0.6383, 0.7399], ["Ta", 0.1142, 0.2402, 0.8856], ["O", 0.3684, 0.4749, 0.6679], ["O", 0.814, 0.675, 0.9613], ["O", 0.4833, 0.4999, 0.7727], ["Ta", 0.8254, 0.419, 0.8054], ["O", 0.1855, 0.5118, 0.7318], ["O", 0.6822, 0.3352, 0.6257], ["O", 0.8748, 0.8769, 0.6699], ["O", 0.0742, 0.5298, 0.9119], ["Sc", 0.2359, 0.266, 0.6536], ["Sc", 0.4862, 0.4247, 0.6961], ["O", 0.2593, 0.2441, 0.7643], ["O", 0.675, 0.8499, 0.9613], ["O", 0.3387, 0.8155, 0.9155], ["Ta", 0.1822, 0.1024, 0.7968], ["O", 0.867, 0.5118, 0.8809], ["Sc", 0.1008, 0.7516, 0.8165], ["O", 0.3462, 0.675, 0.9612], ["O", 0.5206, 0.0308, 0.7293], ["Ta", 0.1278, 0.8045, 0.7061], ["O", 0.5203, 0.6913, 0.9212], ["O", 0.8835, 0.2092, 0.9609], ["O", 0.169, 0.1458, 0.916], ["O", 0.0451, 0.0695, 0.8684], ["Ta", 0.4957, 0.6515, 0.6429], ["O", 0.0177, 0.5074, 0.9614], ["O", 0.3097, 0.1332, 0.962], ["Sc", 0.8283, 0.028, 0.9346], ["O", 0.6496, 0.3507, 0.7842], ["O", 0.0335, 0.9657, 0.7753], ["Ta", 0.9883, 0.8264, 0.6469], ["O", 0.4645, 0.0357, 0.6745], ["O", 0.5191, 0.5171, 0.6225], ["O", 0.4836, 0.7423, 0.6765], ["Ta", 0.4979, 0.8547, 0.9355], ["O", 0.8406, 0.3378, 0.666], ["Sc", 0.3656, 0.5226, 0.9407], ["O", 0.1621, 0.9638, 0.8243], ["O", 0.3618, 0.6644, 0.6229], ["Ta", 0.0108, 0.362, 0.648], ["O", 0.8248, 0.1711, 0.6251], ["Ta", 0.577, 0.7007, 0.7496], ["O", 0.3346, 0.2273, 0.6854], ["Sc", 0.3774, 0.9327, 0.7581], ["O", 0.5727, 0.55, 0.8515], ["O", 0.1586, 0.4569, 0.7824], ["O", 0.1766, 0.3754, 0.964], ["Ta", 0.043, 0.3749, 0.9375], ["O", 0.3776, 0.1013, 0.7774], ["O", 0.9174, 0.4527, 0.7685], ["Sc", 0.0703, 0.3594, 0.8198], ["O", 0.684, 0.5755, 0.9048], ["O", 0.5238, 0.5257, 0.961], ["O", 0.2063, 0.7498, 0.7795], ["Ta", 0.3969, 0.4163, 0.8392], ["O", 0.9461, 0.6825, 0.6773], ["O", 0.6589, 0.8197, 0.6269], ["O", 0.0454, 0.6503, 0.7305], ["O", 0.1567, 0.3468, 0.623], ["Sc", 0.1491, 0.7224, 0.9308], ["O", 0.1555, 0.9291, 0.6722], ["Sc", 0.0766, 0.9022, 0.869], ["O", 0.6527, 0.9876, 0.9165], ["O", 0.8479, 0.2733, 0.8145], ["O", 0.9583, 0.2113, 0.9118], ["O", 0.3868, 0.2829, 0.8123], ["O", 0.7415, 0.4665, 0.8345], ["O", 0.5008, 0.3134, 0.7321], ["O", 0.6614, 0.5704, 0.677], ["Sc", 0.848, 0.0235, 0.6495], ["O", 0.3062, 0.1645, 0.6261], ["Sc", 0.5511, 0.9212, 0.699], ["O", 0.4333, 0.5427, 0.7228], ["Sc", 0.7913, 0.7361, 0.7016], ["O", 0.129, 0.4877, 0.673], ["O", 0.0008, 0.4866, 0.6223], ["Sc", 0.0472, 0.5441, 0.8694], ["O", 0.1161, 0.8758, 0.911], ["Ta", 0.4749, 0.3093, 0.7714], ["O", 0.9785, 0.9706, 0.6235], ["O", 0.1033, 0.1943, 0.8132], ["Sc", 0.2987, 0.5901, 0.6959], ["Sc", 0.4303, 0.1351, 0.7075], ["O", 0.7331, 0.8052, 0.7757], ["O", 0.9698, 0.8349, 0.726], ["Ta", 0.1502, 0.0128, 0.9412], ["Ta", 0.6497, 0.1799, 0.6538], ["O", 0.2096, 0.406, 0.914], ["O", 0.1531, 0.8484, 0.6233], ["O", 0.1524, 0.8446, 0.9626], ["O", 0.883, 0.7594, 0.8584], ["O", 0.9218, 0.6839, 0.791], ["O", 0.606, 0.296, 0.6773], ["O", 0.0243, 0.195, 0.6635], ["O", 0.0653, 0.3567, 0.8625], ["O", 0.8293, 0.86, 0.918], ["Ta", 0.1027, 0.5705, 0.7601], ["Ta", 0.8844, 0.7815, 0.7637], ["O", 0.6648, 0.8188, 0.7179], ["O", 0.4598, 0.7723, 0.7563], ["O", 0.8551, 0.6637, 0.6256], ["O", 0.7037, 0.0525, 0.6725], ["Ta", 0.7541, 0.5798, 0.8672], ["Sc", 0.7732, 0.4901, 0.6573], ["O", 0.4992, 0.9763, 0.9634], ["O", 0.1296, 0.7489, 0.8578], ["O", 0.3058, 0.3155, 0.8706]]}, "structure_after_r2scan": {"lattice_angstrom": [[9.567, 5.524, 0.0], [-9.567, 5.524, 0.0], [0.0, 0.0, 47.874]], "sites_fractional": [["Ga", 0.9983, 0.4983, 0.5852], ["Ga", 0.1656, 0.8339, 0.5855], ["Ga", 0.9992, 0.9975, 0.5855], ["Ga", 0.1638, 0.3341, 0.5847], ["Ga", 0.3355, 0.6635, 0.5862], ["Ga", 0.3292, 0.1681, 0.5864], ["Ga", 0.501, 0.497, 0.5844], ["Ga", 0.6658, 0.8305, 0.5879], ["Ga", 0.5013, 0.0065, 0.5868], ["Ga", 0.6674, 0.3316, 0.5865], ["Ga", 0.833, 0.6646, 0.5857], ["Ga", 0.8314, 0.1674, 0.5862], ["N", 0.1693, 0.6673, 0.5737], ["N", 0.3325, 0.0015, 0.5731], ["N", 0.1629, 0.1656, 0.5724], ["N", 0.3338, 0.4978, 0.5718], ["N", 0.5011, 0.8368, 0.5743], ["N", 0.4995, 0.3292, 0.5727], ["N", 0.6686, 0.668, 0.5725], ["N", 0.8309, 0.9982, 0.5738], ["N", 0.6669, 0.1668, 0.5722], ["N", 0.8319, 0.4993, 0.5724], ["N", 0.9986, 0.8311, 0.572], ["N", 0.9966, 0.3315, 0.5716], ["Ga", 0.1673, 0.6668, 0.5323], ["Ga", 0.3337, 0.0006, 0.5322], ["Ga", 0.1663, 0.1665, 0.5318], ["Ga", 0.3333, 0.4996, 0.5315], ["Ga", 0.5007, 0.8344, 0.5327], ["Ga", 0.5001, 0.3323, 0.532], ["Ga", 0.6675, 0.6676, 0.5319], ["Ga", 0.8327, 0.9997, 0.5325], ["Ga", 0.6668, 0.1668, 0.5319], ["Ga", 0.8328, 0.4998, 0.5319], ["Ga", 0.9996, 0.8329, 0.5316], ["Ga", 0.9992, 0.3327, 0.5315], ["N", 0.0, 0.5, 0.5185], ["N", 0.1667, 0.8333, 0.5185], ["N", 0.0, 0.0, 0.5185], ["N", 0.1667, 0.3333, 0.5185], ["N", 0.3333, 0.6667, 0.5185], ["N", 0.3333, 0.1667, 0.5185], ["N", 0.5, 0.5, 0.5185], ["N", 0.6667, 0.8333, 0.5185], ["N", 0.5, 0.0, 0.5185], ["N", 0.6667, 0.3333, 0.5185], ["N", 0.8333, 0.6667, 0.5185], ["N", 0.8333, 0.1667, 0.5185], ["Ga", 0.0, 0.5, 0.4776], ["Ga", 0.1667, 0.8333, 0.4776], ["Ga", 0.0, 0.0, 0.4776], ["Ga", 0.1667, 0.3333, 0.4776], ["Ga", 0.3333, 0.6667, 0.4776], ["Ga", 0.3333, 0.1667, 0.4776], ["Ga", 0.5, 0.5, 0.4776], ["Ga", 0.6667, 0.8333, 0.4776], ["Ga", 0.5, 0.0, 0.4776], ["Ga", 0.6667, 0.3333, 0.4776], ["Ga", 0.8333, 0.6667, 0.4776], ["Ga", 0.8333, 0.1667, 0.4776], ["N", 0.1667, 0.6667, 0.4642], ["N", 0.3333, 1.0, 0.4642], ["N", 0.1667, 0.1667, 0.4642], ["N", 0.3333, 0.5, 0.4642], ["N", 0.5, 0.8333, 0.4642], ["N", 0.5, 0.3333, 0.4642], ["N", 0.6667, 0.6667, 0.4642], ["N", 0.8333, 1.0, 0.4642], ["N", 0.6667, 0.1667, 0.4642], ["N", 0.8333, 0.5, 0.4642], ["N", 0.0, 0.8333, 0.4642], ["N", 1.0, 0.3333, 0.4642], ["Ga", 0.1667, 0.6667, 0.4233], ["Ga", 0.3333, 1.0, 0.4233], ["Ga", 0.1667, 0.1667, 0.4233], ["Ga", 0.3333, 0.5, 0.4233], ["Ga", 0.5, 0.8333, 0.4233], ["Ga", 0.5, 0.3333, 0.4233], ["Ga", 0.6667, 0.6667, 0.4233], ["Ga", 0.8333, 1.0, 0.4233], ["Ga", 0.6667, 0.1667, 0.4233], ["Ga", 0.8333, 0.5, 0.4233], ["Ga", 0.0, 0.8333, 0.4233], ["Ga", 1.0, 0.3333, 0.4233], ["N", 0.0, 0.5, 0.4099], ["N", 0.1667, 0.8333, 0.4099], ["N", 0.0, 0.0, 0.4099], ["N", 0.1667, 0.3333, 0.4099], ["N", 0.3333, 0.6667, 0.4099], ["N", 0.3333, 0.1667, 0.4099], ["N", 0.5, 0.5, 0.4099], ["N", 0.6667, 0.8333, 0.4099], ["N", 0.5, 0.0, 0.4099], ["N", 0.6667, 0.3333, 0.4099], ["N", 0.8333, 0.6667, 0.4099], ["N", 0.8333, 0.1667, 0.4099], ["Ga", 0.0, 0.5, 0.3691], ["Ga", 0.1667, 0.8333, 0.3691], ["Ga", 0.0, 0.0, 0.3691], ["Ga", 0.1667, 0.3333, 0.3691], ["Ga", 0.3333, 0.6667, 0.3691], ["Ga", 0.3333, 0.1667, 0.3691], ["Ga", 0.5, 0.5, 0.3691], ["Ga", 0.6667, 0.8333, 0.3691], ["Ga", 0.5, 0.0, 0.3691], ["Ga", 0.6667, 0.3333, 0.3691], ["Ga", 0.8333, 0.6667, 0.3691], ["Ga", 0.8333, 0.1667, 0.3691], ["N", 0.1667, 0.6667, 0.3557], ["N", 0.3333, 1.0, 0.3557], ["N", 0.1667, 0.1667, 0.3557], ["N", 0.3333, 0.5, 0.3557], ["N", 0.5, 0.8333, 0.3557], ["N", 0.5, 0.3333, 0.3557], ["N", 0.6667, 0.6667, 0.3557], ["N", 0.8333, 1.0, 0.3557], ["N", 0.6667, 0.1667, 0.3557], ["N", 0.8333, 0.5, 0.3557], ["N", 0.0, 0.8333, 0.3557], ["N", 1.0, 0.3333, 0.3557], ["H", 0.3333, 1.0, 0.3344], ["H", 0.1667, 0.1667, 0.3344], ["H", 0.3333, 0.5, 0.3344], ["H", 0.5, 0.8333, 0.3344], ["H", 0.6667, 0.6667, 0.3344], ["H", 0.6667, 0.1667, 0.3344], ["H", 0.8333, 0.5, 0.3344], ["H", 0.0, 0.8333, 0.3344], ["H", 1.0, 0.3333, 0.3344], ["Ga", 0.0048, 0.5017, 0.999], ["Ga", 0.1664, 0.8331, 0.0], ["Ga", 0.998, 1.0, 0.0008], ["Ga", 0.1674, 0.3366, 0.0017], ["Ga", 0.336, 0.667, 0.0001], ["Ga", 0.3293, 0.1603, 0.9993], ["Ga", 0.5049, 0.5042, 0.9989], ["Ga", 0.6658, 0.8341, 0.9997], ["Ga", 0.4966, 0.9943, 0.0002], ["Ga", 0.6677, 0.334, 0.0057], ["Ga", 0.8325, 0.6701, 0.9984], ["Ga", 0.8409, 0.1735, 0.9986], ["N", 0.1687, 0.6678, 0.0132], ["N", 0.3334, 0.9987, 0.0139], ["N", 0.1667, 0.1678, 0.0133], ["N", 0.3376, 0.5006, 0.0138], ["N", 0.501, 0.832, 0.0144], ["N", 0.498, 0.3312, 0.0121], ["N", 0.668, 0.6687, 0.0137], ["N", 0.8329, 0.0034, 0.0129], ["N", 0.6681, 0.166, 0.0121], ["N", 0.8357, 0.5027, 0.0123], ["N", 0.9986, 0.833, 0.0135], ["N", 0.001, 0.3366, 0.0145], ["Ga", 0.1675, 0.6671, 0.0538], ["Ga", 0.333, 0.9994, 0.0542], ["Ga", 0.1665, 0.1667, 0.0541], ["Ga", 0.3343, 0.5007, 0.0541], ["Ga", 0.5001, 0.8325, 0.0544], ["Ga", 0.4978, 0.3332, 0.0542], ["Ga", 0.6669, 0.6674, 0.0539], ["Ga", 0.833, 0.0002, 0.0538], ["Ga", 0.667, 0.1647, 0.0542], ["Ga", 0.8358, 0.5027, 0.0542], ["Ga", 0.9997, 0.8331, 0.054], ["Ga", 1.0, 0.3338, 0.0544], ["N", 0.0, 0.5, 0.0676], ["N", 0.1667, 0.8333, 0.0676], ["N", 0.0, 0.0, 0.0676], ["N", 0.1667, 0.3333, 0.0676], ["N", 0.3333, 0.6667, 0.0676], ["N", 0.3333, 0.1667, 0.0676], ["N", 0.5, 0.5, 0.0676], ["N", 0.6667, 0.8333, 0.0676], ["N", 0.5, 0.0, 0.0676], ["N", 0.6667, 0.3333, 0.0676], ["N", 0.8333, 0.6667, 0.0676], ["N", 0.8333, 0.1667, 0.0676], ["Ga", 0.0, 0.5, 0.1085], ["Ga", 0.1667, 0.8333, 0.1085], ["Ga", 0.0, 0.0, 0.1085], ["Ga", 0.1667, 0.3333, 0.1085], ["Ga", 0.3333, 0.6667, 0.1085], ["Ga", 0.3333, 0.1667, 0.1085], ["Ga", 0.5, 0.5, 0.1085], ["Ga", 0.6667, 0.8333, 0.1085], ["Ga", 0.5, 0.0, 0.1085], ["Ga", 0.6667, 0.3333, 0.1085], ["Ga", 0.8333, 0.6667, 0.1085], ["Ga", 0.8333, 0.1667, 0.1085], ["N", 0.1667, 0.6667, 0.1219], ["N", 0.3333, 1.0, 0.1219], ["N", 0.1667, 0.1667, 0.1219], ["N", 0.3333, 0.5, 0.1219], ["N", 0.5, 0.8333, 0.1219], ["N", 0.5, 0.3333, 0.1219], ["N", 0.6667, 0.6667, 0.1219], ["N", 0.8333, 1.0, 0.1219], ["N", 0.6667, 0.1667, 0.1219], ["N", 0.8333, 0.5, 0.1219], ["N", 0.0, 0.8333, 0.1219], ["N", 1.0, 0.3333, 0.1219], ["Ga", 0.1667, 0.6667, 0.1627], ["Ga", 0.3333, 1.0, 0.1627], ["Ga", 0.1667, 0.1667, 0.1627], ["Ga", 0.3333, 0.5, 0.1627], ["Ga", 0.5, 0.8333, 0.1627], ["Ga", 0.5, 0.3333, 0.1627], ["Ga", 0.6667, 0.6667, 0.1627], ["Ga", 0.8333, 1.0, 0.1627], ["Ga", 0.6667, 0.1667, 0.1627], ["Ga", 0.8333, 0.5, 0.1627], ["Ga", 0.0, 0.8333, 0.1627], ["Ga", 1.0, 0.3333, 0.1627], ["N", 0.0, 0.5, 0.1761], ["N", 0.1667, 0.8333, 0.1761], ["N", 0.0, 0.0, 0.1761], ["N", 0.1667, 0.3333, 0.1761], ["N", 0.3333, 0.6667, 0.1761], ["N", 0.3333, 0.1667, 0.1761], ["N", 0.5, 0.5, 0.1761], ["N", 0.6667, 0.8333, 0.1761], ["N", 0.5, 0.0, 0.1761], ["N", 0.6667, 0.3333, 0.1761], ["N", 0.8333, 0.6667, 0.1761], ["N", 0.8333, 0.1667, 0.1761], ["Ga", 0.0, 0.5, 0.217], ["Ga", 0.1667, 0.8333, 0.217], ["Ga", 0.0, 0.0, 0.217], ["Ga", 0.1667, 0.3333, 0.217], ["Ga", 0.3333, 0.6667, 0.217], ["Ga", 0.3333, 0.1667, 0.217], ["Ga", 0.5, 0.5, 0.217], ["Ga", 0.6667, 0.8333, 0.217], ["Ga", 0.5, 0.0, 0.217], ["Ga", 0.6667, 0.3333, 0.217], ["Ga", 0.8333, 0.6667, 0.217], ["Ga", 0.8333, 0.1667, 0.217], ["N", 0.1667, 0.6667, 0.2304], ["N", 0.3333, 1.0, 0.2304], ["N", 0.1667, 0.1667, 0.2304], ["N", 0.3333, 0.5, 0.2304], ["N", 0.5, 0.8333, 0.2304], ["N", 0.5, 0.3333, 0.2304], ["N", 0.6667, 0.6667, 0.2304], ["N", 0.8333, 1.0, 0.2304], ["N", 0.6667, 0.1667, 0.2304], ["N", 0.8333, 0.5, 0.2304], ["N", 0.0, 0.8333, 0.2304], ["N", 1.0, 0.3333, 0.2304], ["H", 0.3333, 1.0, 0.2517], ["H", 0.1667, 0.1667, 0.2517], ["H", 0.3333, 0.5, 0.2517], ["H", 0.5, 0.8333, 0.2517], ["H", 0.6667, 0.6667, 0.2517], ["H", 0.6667, 0.1667, 0.2517], ["H", 0.8333, 0.5, 0.2517], ["H", 0.0, 0.8333, 0.2517], ["H", 1.0, 0.3333, 0.2517], ["O", 0.2642, 0.7439, 0.6985], ["O", 0.2728, 0.4561, 0.827], ["Sc", 0.3202, 0.0241, 0.647], ["O", 0.9927, 0.9953, 0.9619], ["Ta", 0.6897, 0.6822, 0.9337], ["O", 0.2264, 0.9153, 0.7303], ["O", 0.0048, 0.5018, 0.8214], ["Sc", 0.2676, 0.3929, 0.7555], ["O", 0.5028, 0.0508, 0.6249], ["O", 0.7087, 0.6063, 0.737], ["Ta", 0.0998, 0.2146, 0.8852], ["O", 0.364, 0.4523, 0.6679], ["O", 0.8071, 0.6651, 0.9608], ["O", 0.462, 0.457, 0.7727], ["Ta", 0.8068, 0.3874, 0.8037], ["O", 0.175, 0.4822, 0.7312], ["O", 0.685, 0.329, 0.6246], ["O", 0.8748, 0.8701, 0.6705], ["O", 0.0538, 0.508, 0.9107], ["Sc", 0.2246, 0.2554, 0.6529], ["Sc", 0.4841, 0.3935, 0.6935], ["O", 0.2365, 0.2031, 0.7633], ["O", 0.666, 0.8396, 0.9612], ["O", 0.3214, 0.7928, 0.9163], ["Ta", 0.1612, 0.0644, 0.7961], ["O", 0.8395, 0.4746, 0.8794], ["Sc", 0.0785, 0.715, 0.8161], ["O", 0.3494, 0.6627, 0.962], ["O", 0.4919, 0.9934, 0.7298], ["Ta", 0.1075, 0.7656, 0.7057], ["O", 0.512, 0.6782, 0.9209], ["O", 0.8765, 0.1999, 0.9607], ["O", 0.1595, 0.1302, 0.9159], ["O", 0.0276, 0.0432, 0.8686], ["Ta", 0.5058, 0.6364, 0.6442], ["O", 0.0178, 0.5009, 0.961], ["O", 0.2975, 0.1182, 0.9621], ["Sc", 0.8143, 0.0144, 0.9343], ["O", 0.6298, 0.3111, 0.7826], ["O", 0.0119, 0.9208, 0.7756], ["Ta", 0.9897, 0.8217, 0.6471], ["O", 0.4645, 0.0368, 0.6764], ["O", 0.5255, 0.5044, 0.6221], ["O", 0.4791, 0.7236, 0.6771], ["Ta", 0.4841, 0.8384, 0.9357], ["O", 0.8345, 0.3283, 0.6664], ["Sc", 0.3576, 0.507, 0.9401], ["O", 0.1425, 0.9288, 0.8245], ["O", 0.372, 0.648, 0.6233], ["Ta", 0.0033, 0.3519, 0.648], ["O", 0.8203, 0.1626, 0.6252], ["Ta", 0.5596, 0.6683, 0.7486], ["O", 0.3246, 0.1919, 0.6813], ["Sc", 0.3556, 0.8909, 0.7594], ["O", 0.5521, 0.518, 0.851], ["O", 0.1363, 0.413, 0.7809], ["O", 0.1714, 0.3656, 0.9637], ["Ta", 0.0353, 0.3606, 0.9368], ["O", 0.3542, 0.0618, 0.7771], ["O", 0.899, 0.4104, 0.767], ["Sc", 0.0469, 0.3215, 0.8188], ["O", 0.6766, 0.5633, 0.9042], ["O", 0.5172, 0.5128, 0.9606], ["O", 0.185, 0.7103, 0.7794], ["Ta", 0.3787, 0.3839, 0.8375], ["O", 0.9381, 0.6664, 0.6762], ["O", 0.6617, 0.8105, 0.6275], ["O", 0.0271, 0.6102, 0.7294], ["O", 0.146, 0.3351, 0.6226], ["Sc", 0.1274, 0.7017, 0.9297], ["O", 0.1501, 0.9103, 0.6741], ["Sc", 0.0586, 0.8732, 0.8679], ["O", 0.6384, 0.9735, 0.9166], ["O", 0.827, 0.2418, 0.8145], ["O", 0.9479, 0.1948, 0.9117], ["O", 0.3648, 0.2435, 0.8117], ["O", 0.7272, 0.4454, 0.8317], ["O", 0.4733, 0.2737, 0.7312], ["O", 0.6475, 0.5692, 0.6739], ["Sc", 0.8409, 0.0124, 0.65], ["O", 0.3009, 0.1662, 0.6247], ["Sc", 0.5365, 0.9054, 0.6977], ["O", 0.4244, 0.5124, 0.7223], ["Sc", 0.7767, 0.7244, 0.7009], ["O", 0.1266, 0.4747, 0.6726], ["O", 0.9946, 0.4802, 0.6228], ["Sc", 0.0221, 0.5079, 0.8682], ["O", 0.0997, 0.8571, 0.9104], ["Ta", 0.4538, 0.2711, 0.7713], ["O", 0.9794, 0.9675, 0.6241], ["O", 0.0804, 0.1554, 0.8121], ["Sc", 0.2948, 0.5686, 0.696], ["Sc", 0.3863, 0.0877, 0.7109], ["O", 0.7126, 0.7592, 0.776], ["O", 0.952, 0.8002, 0.7255], ["Ta", 0.1392, 0.9963, 0.9411], ["Ta", 0.6457, 0.1757, 0.6542], ["O", 0.1985, 0.391, 0.9133], ["O", 0.1578, 0.8571, 0.624], ["O", 0.1421, 0.8294, 0.9621], ["O", 0.8648, 0.731, 0.8568], ["O", 0.8999, 0.6361, 0.7891], ["O", 0.6038, 0.3046, 0.6745], ["O", 0.0151, 0.1856, 0.6638], ["O", 0.0478, 0.327, 0.8615], ["O", 0.8186, 0.8485, 0.9176], ["Ta", 0.0847, 0.5315, 0.7596], ["Ta", 0.8639, 0.74, 0.7629], ["O", 0.6509, 0.7999, 0.7191], ["O", 0.4369, 0.7315, 0.7569], ["O", 0.8571, 0.6626, 0.6249], ["O", 0.6936, 0.0405, 0.672], ["Ta", 0.7353, 0.5518, 0.8658], ["Sc", 0.7669, 0.4849, 0.655], ["O", 0.4844, 0.9609, 0.9633], ["O", 0.1047, 0.7128, 0.8575], ["O", 0.2878, 0.2876, 0.8692]]}, "definitions": "The barrier for holes is the channel's valence edge less the insulator's, and that for electrons is the insulator's conduction edge less the channel's. By our own rule, the glass's valence edge passes over one filled level for every 20 anions, which in oxides usually puts it 0.2 to 0.7 eV under the highest, and with nitrogen can put it further. Its conduction edge passes over up to as many empty levels that are spread over fewer than ten atoms.", "run_times": ["r²SCAN and HSE06 on the channel's crystal (4 atoms): 11 s on 16 vCPUs (Intel Xeon).", "melt, quench and vibrations of the glass with PET-MAD, 6 runs (102 atoms): 1,487 to 1,581 s each on 4 vCPUs (AMD EPYC).", "r²SCAN relaxation of the glass in the DFT code, 6 runs (102 atoms): 207 to 460 s each on 16 vCPUs (AMD EPYC).", "levels of the glass in the DFT code, once with HSE06 and twice with dielectric-dependent PBE0, 6 runs (102 atoms): 228 to 411 s each on 16 vCPUs (AMD EPYC).", "melt and quench of the insulator on the channel with PET-MAD, 10 runs (285 atoms): 631 to 4,311 s each on 16 vCPUs (AMD EPYC, Intel Xeon).", "r²SCAN relaxation of the stack in the DFT code, 10 runs (375 atoms): 412 to 736 s each on 16 vCPUs (AMD EPYC, Intel Xeon)."]}